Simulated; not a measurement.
{"formula": "Ba2LaMnTe5", "space_group": "Cmc2_1", "property": "Bader charges", "method": {"name": "r²SCAN+rVV10, with Bader's analysis of the density", "program": "our DFT code", "known_error": "In our tests on over 100 crystals, our DFT code's and VASP's mean charges of an element differed by 0.01 e in the median, and by about 0.3 e at most, in perchlorates, where our DFT code's match a calculation with all the electrons."}, "notes": ["Sites are numbered by element in the order of the structure's list, and are given only where an element's atoms differ by 0.05 e or more.", "A Bader charge is not an oxidation state: in a salt it's usually smaller, and in an alloy it also counts how the atoms share the space.", "Our own script averages the atoms' charges, and gives any maximum of the density on a bond between two like atoms of a non-metal or metalloid to those atoms.", "The values leave out spin–orbit coupling.", "The remaining notes are on the crystal's structure and ground state.", "Without a U, the gap in r²SCAN+rVV10 of a compound with moments on an open d shell can be several times too narrow.", "r²SCAN+rVV10 can choose the wrong magnetic order, or give one to a crystal that really has none."], "caution": "The crystal's structure or ground state is in some doubt; see the notes after the results.", "structure": {"cell": {"a": 4.728, "b": 19.282, "c": 14.367}, "sites": [["Ba", "4a", 0, 0.1274, 0], ["Ba", "4a", 0, 0.1182, 0.3399], ["La", "4a", 0, 0.183, 0.6766], ["Mn", "4a", 0, 0.4574, 0.075], ["Te", "4a", 0, 0.0162, 0.6619], ["Te", "4a", 0, 0.3159, 0.3294], ["Te", "4a", 0, 0.3225, 0.0161], ["Te", "4a", 0, 0.3432, 0.6712], ["Te", "4a", 0, 0.5111, 0.9054]], "relaxed_in": "r²SCAN+rVV10", "starting_structure": "a calculated one from the Alexandria database"}, "values": {"mean_charges_e": {"Ba": 1.41, "La": 1.74, "Mn": 0.89, "Te": -1.09}, "charges_of_unlike_sites_e": {"Te1": -1.06, "Te2": -1.09, "Te3": -1.16, "Te4": -1.24, "Te5": -0.89}, "mean_basin_volumes_Å3": {"Ba": 28.5, "La": 23.7, "Mn": 16.1, "Te": 46.2}}, "ground_state": {"method": "r²SCAN+rVV10", "program": "our DFT code", "energy_above_hull_meV_per_atom": 73, "magnetic_order": "antiferromagnetic"}, "notes_on_the_results": {"notes": ["The remaining notes are on the crystal's structure and ground state.", "Against the structure on which the magnetic orders were first compared, the lowest one's relaxation strains the crystal by up to 1.6% and shifts atoms by up to 0.14 Å.", "The ground state's band edges weren't searched for again with spin–orbit coupling, so its gap with that may be too wide."]}, "run_times": {"this_property": ["Our DFT code, r²SCAN+rVV10 single point with Bader charges (36 atoms, 80 k-points, spin-polarised): 8.9 min on 16 vCPUs (AMD EPYC)."]}}